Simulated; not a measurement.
{"formula": "NaScCl4", "space_group": "Pbcn", "property": "relaxed structure and formation energy", "method": {"name": "r²SCAN+rVV10", "program": "dft", "known_error": "On compounds with a large volume per atom in our tests, it missed measured formation enthalpies by 0.06 eV per atom and volumes by 1.7% on average. Its competing phases and elements may have used any of our builds. Put on one zero, their energies agreed within 0.13 meV per atom in nine of ten, but about one magnetic run in fifty ended in another state."}, "notes": ["A learned potential took the relaxation's first steps, and DFT finished it. No distortion of lower symmetry was looked for, except any that an order of spins or orbitals brings, so the crystal may be unstable against one.", "The hull is built from a list of measured and predicted phases of these elements, in the same method. Most of those were relaxed by a learned potential and then loosely by DFT, which in a few left the potential's cell as it was.", "In our tests the cohesive energies of 22 transition metals missed by 0.4 eV per atom on average, and a compound carries its elements' errors in proportion.", "A label such as Cl1 counts that element's sites, in the structure's order.", "The formation energy is relative to bcc Na, hcp Sc (ferromagnetic in r²SCAN+rVV10, unlike the real metal; the moments lower that metal by about 40 meV per Sc atom) and Cl₂ molecules.", "The gap of a halide in r²SCAN+rVV10 is typically 25 to 35% too narrow, by our tests."], "caution": "Some of these results are doubtful; see the notes after them.", "values": {"formation_energy_eV_per_atom": -2.392, "energy_above_hull_meV_per_atom": 1, "cohesive_energy_eV_per_atom": 4.16, "band_gap_eV": 4.22, "gap_is_direct": false, "least_direct_gap_eV": 4.27, "density_g_per_cm3": 2.35, "volume_Å3_per_atom": 24.73, "magnetic_order": "none", "dimensions_of_bonding": 3, "is_polar": false, "nearest_neighbours_Å": {"Sc–Cl": 2.4, "Na–Cl": 2.75}, "neighbours": {"Na": "6 Cl (2 at 2.75, 2 at 2.77 and 2 at 2.81 Å) [NaCl₆ octahedron, angles 77 to 96°]", "Sc": "6 Cl (2 at 2.40, 2 at 2.51 and 2 at 2.58 Å) [ScCl₆ octahedron, angles 82 to 96°]", "Cl1": "2 Sc at 2.51 and 2.58 Å and 1 Na at 2.81 Å", "Cl2": "1 Sc at 2.40 Å and 2 Na at 2.75 and 2.77 Å"}, "shortest_distances_of_other_pairs_Å": {"Na–Sc": 3.83, "Sc–Sc": 3.85}, "lowest_mixture_of_other_formulas": [{"formula": "Na3ScCl6", "space_group": "P2_1/c", "share_of_atoms": 0.556, "formation_energy_eV_per_atom": -2.299, "structure_is_from": "the Materials Project"}, {"formula": "ScCl3", "space_group": "R-3", "share_of_atoms": 0.444, "formation_energy_eV_per_atom": -2.51, "structure_is_from": "the Materials Project"}], "energy_above_that_mixture_meV_per_atom": 1}, "measured": ["Measured at an unlisted temperature: a = 6.188 Å, b = 15.543 Å and c = 6.367 Å (Zeitschrift für Kristallographie 211, 394, 1996; COD 8103977). The relaxed volume is 3.1% smaller. In the measured cell, the relaxed fractional coordinates put every atom within 0.04 Å of its measured place.", "Measured: volume 25.52 Å³/atom (diffraction)."], "structure": {"cell": {"a": 6.092, "b": 15.35, "c": 6.347}, "sites": [["Na", "4c", 0, 0.1797, 0.25], ["Sc", "4c", 0, 0.4289, 0.25], ["Cl", "8d", 0.2298, 0.4498, 0.574], ["Cl", "8d", 0.239, 0.3205, 0.1038]], "relaxed_in": "r²SCAN+rVV10", "before_relaxation": {"source": "a measured one from the Crystallography Open Database", "space_group": "Pbcn", "cell": {"a": 6.188, "b": 15.543, "c": 6.367}, "sites": [["Na", "4c", 0, 0.18, 0.25], ["Sc", "4c", 0, 0.4294, 0.25], ["Cl", "8d", 0.226, 0.4508, 0.5738], ["Cl", "8d", 0.2345, 0.3223, 0.1044]]}}, "notes_on_the_results": {"notes": ["Through its 6 Cl, Na shares an edge with 1 Sc, and corners with 4 Na (Na–Cl–Na 125°) and 6 Sc. Through its 6 Cl, Sc shares edges with 1 Na and 2 Sc, and corners with 6 Na.", "Learned potentials relaxed some other structures of this formula and put them higher, and DFT didn't calculate them, so one may still be lower. The nearest is in space group P-1, and is estimated to lie about 50 meV per atom higher.", "The relaxed crystal is itself among the listed phases, one from the Materials Project, and the Materials Project or the COD lists a sample in its space group.", "No moments survive from a start with parallel spins.", "The band gap is indirect, from Γ to a point near k = (0, 0, 0.47). The least direct gap lies at Γ. Here k is in the reciprocal axes of the conventional cell."]}, "run_times": {"relaxation_and_ground_state": ["r²SCAN+rVV10 single point, 2 runs (24 atoms): 11 s (18 k-points, spin-polarised) and 11 s (72 k-points) on 16 vCPUs (AMD EPYC).", "r²SCAN+rVV10 relaxation (24 atoms, 18 k-points, 6 steps): 12 s on 16 vCPUs (AMD EPYC).", "r²SCAN+rVV10 single point with band energies, 3 runs (24 atoms, 18 k-points): from 9 s (bands at 17 k-points) to 14 s (bands at 49 k-points) on 16 vCPUs (AMD EPYC), summing to 33 s.", "Together these used 18 vCPU-minutes."]}}